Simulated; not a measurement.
{"formula": "Ba3YPtRuO9", "space_group": "C2/m", "property": "lattice thermal conductivity", "of": {"temperature_K": 600}, "method": {"name": "the phonons' Boltzmann equation with three-phonon, four-phonon and isotope scattering but none by spins, and wave-like tunnelling between branches, on forces from r²SCAN", "program": "The DFT code, phono3py 4.13 and FourPhonon 1.3, with our own scripts for the force constants", "known_error": "In our test of r²SCAN near 300 K on 7 crystals with such strongly damped phonons, it was typically a factor of 1.4 from the measured value, and mostly too low. None of those was a metal or a magnet, or held hydrogen."}, "notes": ["The crystal is taken as perfectly ordered, and any mixing of its elements on one kind of site, as in a solid solution, would usually lower the conductivity, and greatly if their masses differ widely.", "The conductivity is a mean over directions, for the perfect lattice as it is at 0 K, whether or not that survives to this temperature.", "The force constants were fitted to the forces in 36 randomly displaced supercells, with Born charges found by perturbation theory with PBEsol+U, on the crystal as relaxed in that, with a U of 3.5 eV on Ru.", "The forces are those of the antiferromagnetic state that was calculated, at 0 K. Heat that the spins carry is left out, and so is their scattering of phonons. That scattering would lower the lattice's part, above all where the spins are disordered. In our test at 300 K, MnF₂, MnO and MnTe, and NiO and Fe₂O₃ with a U, came out at 0.7 to 1.4 times their measured conductivities, but Cr₂O₃ at 3.4 times.", "The strongest bonds set the cubic forces' share, which says little of a loosely held atom.", "The carriers' medians are weighted by the heat that each mode carries, and that of the free path needn't be the product of the other two. These medians follow whichever modes still carry the heat, so more scattering can raise them.", "Branches are counted from the lowest at each wavevector.", "The phonons' mesh has 210 wavevectors, and a listed mode's share of the heat is that of all its equivalent wavevectors together. The modes nearest Γ also stand for the longer waves that the mesh misses, so their shares, and those of the lowest frequencies, depend on the mesh. The four-phonon rates are sampled at random, so the lifetime and share of a mode that is scattered mostly that way can be far off.", "Tunnelling between branches is in the conductivity, and is left out of the shares of the heat and of the medians.", "An element's sites are numbered in the order in which the structure lists them.", "The heat capacity and the diffusivity too are the vibrations' alone.", "Wavevectors q are in the reciprocal axes of the conventional cell.", "The values leave out spin–orbit coupling.", "The remaining notes are on the crystal's structure and ground state.", "With spin–orbit coupling a gap in r²SCAN is usually too narrow, so it needn't be nearer the real one than the gap without.", "The magnetic orders were compared without spin–orbit coupling, which is strong on Ru, and can change which is lowest.", "r²SCAN can choose the wrong magnetic order, or give one to a crystal that really has none."], "caution": "Some of these results are doubtful; see the notes after them.", "values": {"conductivity_W_per_m_K": 1.2, "conductivity_by_axis_W_per_m_K": {"a": 1.2, "b": 1.2, "c": 1.1}, "isotopically_pure_conductivity_W_per_m_K": 1.2, "conductivity_in_100_nm_grains_W_per_m_K": 1.1, "conductivity_by_axis_within_one_100_nm_grain_W_per_m_K": {"a": 1.1, "b": 1.1, "c": 1.1}, "frequency_below_which_heat_is_carried_in_100_nm_grains_cm-1": {"50%": 54, "90%": 251}, "percent_of_heat_by_the_lowest_three_branches_in_100_nm_grains": 43, "lattice_thermal_diffusivity_mm2_per_s": 0.45, "isochoric_heat_capacity_MJ_per_m3_K": 2.64, "heat_carriers": {"median_free_path_nm": 5.9, "median_speed_km_per_s": 2.4, "median_lifetime_ps": 2.7, "percent_of_heat_capacity_that_carries_half_the_heat": 0.7}, "frequency_below_which_heat_is_carried_cm-1": {"50%": 51, "90%": 231}, "percent_of_heat_by_frequency_cm-1": {"0 to 50": 49, "50 to 100": 23, "100 to 150": 11, "150 to 200": 5, "200 to 250": 4, "250 to 300": 3, "300 to 350": 2, "over 350": 4}, "percent_of_heat_by_branch": {"1": 12, "2": 20, "3": 14, "4": 3, "5": 13, "6": 1, "7 to 90": 36}, "modes_that_carry_the_most_heat": [{"branch": 3, "at": "q = (1/5, 0, 0)", "equivalent_wavevectors": 2, "frequency_cm-1": 34, "speed_km_per_s": 4.9, "lifetime_ps": 9.9, "percent_of_heat": 4.9}, {"branch": 5, "at": "q = (0, 0, 1/3)", "equivalent_wavevectors": 2, "frequency_cm-1": 40, "speed_km_per_s": 4.6, "lifetime_ps": 8.2, "percent_of_heat": 4.8}, {"branch": 3, "at": "q = (0, 1/7, 0)", "equivalent_wavevectors": 2, "frequency_cm-1": 41, "speed_km_per_s": 4.6, "lifetime_ps": 6.8, "percent_of_heat": 4.1}, {"branch": 2, "at": "q = (1/5, 0, 0)", "equivalent_wavevectors": 2, "frequency_cm-1": 19, "speed_km_per_s": 2.8, "lifetime_ps": 20, "percent_of_heat": 3.3}, {"branch": 2, "at": "q = (0, 1/7, 0)", "equivalent_wavevectors": 2, "frequency_cm-1": 24, "speed_km_per_s": 2.9, "lifetime_ps": 10, "percent_of_heat": 2.3}, {"branch": 3, "at": "q = (1/5, 1/7, 0)", "equivalent_wavevectors": 4, "frequency_cm-1": 51, "speed_km_per_s": 3.6, "lifetime_ps": 3.9, "percent_of_heat": 2.2}, {"branch": 5, "at": "q = (0, 1/7, 1/3)", "equivalent_wavevectors": 4, "frequency_cm-1": 54, "speed_km_per_s": 4.0, "lifetime_ps": 2.8, "percent_of_heat": 2.1}, {"branch": 2, "at": "q = (1/5, 1/7, 0)", "equivalent_wavevectors": 4, "frequency_cm-1": 29, "speed_km_per_s": 2.6, "lifetime_ps": 6.4, "percent_of_heat": 1.9}], "heat_capacity_weighted_anharmonic_linewidth_percent_of_frequency": 5.2, "cubic_forces_at_classical_thermal_displacements_percent_of_harmonic": 22, "four_phonon_percent_of_heat_carrying_phonons_scattering": 18, "tunnelling_percent_of_conductivity": 44}, "structure": {"cell": {"a": 10.204, "b": 5.895, "c": 14.769, "beta": 91.3}, "sites": [["Ba", "4i", 0.0027, 0, 0.242], ["Ba", "4i", 0.3303, 0, 0.3988], ["Ba", "4i", 0.3365, 0, 0.0847], ["Y", "2a", 0, 0, 0], ["Y", "2c", 0, 0, 0.5], ["Pt", "4i", 0.3282, 0, 0.8365], ["Ru", "4i", 0.3394, 0, 0.656], ["O", "4i", 0.1658, 0, 0.9079], ["O", "4i", 0.1904, 0, 0.5752], ["O", "4i", 0.4841, 0, 0.7517], ["O", "8j", 0.075, 0.2634, 0.4088], ["O", "8j", 0.096, 0.2622, 0.0834], ["O", "8j", 0.2424, 0.2746, 0.2592]], "relaxed_in": "r²SCAN", "starting_structure": "a calculated one from the Materials Project"}, "ground_state": {"method": "r²SCAN", "program": "dft", "energy_above_hull_meV_per_atom": 8, "magnetic_order": "antiferromagnetic"}, "notes_on_the_results": {"notes": ["The conductivity would be 15% higher without four-phonon scattering, and 1% lower in the relaxation-time approximation.", "Our own correction for the longest sound waves, which phono3py's mesh samples poorly, gives 9% of the conductivity.", "The grains' walls are taken to scatter every phonon. The conductivity in grains includes 0.52 W/(m K) of tunnelling, which was calculated again with the walls' scattering added to the modes' widths. The values by axis within one grain include tunnelling.", "Tunnelling isn't calculated again for the mean values without four-phonon scattering and with one isotope of each element, but is held at 0.52 W/(m K).", "By the fitted force constants, the lowest optical mode at Γ is 43 cm⁻¹, moving the atoms mostly along a, with 43% of its kinetic energy on Ba (23% on Ba2 and 19% on Ba3), 24% on O, 14% on Y and 11% on Ru; and the lowest mode of the waves that double the cell, at q = (0, 0, 1/2), is 25 cm⁻¹, moving the atoms mostly along b, with 38% of its kinetic energy on Ba (29% on Ba3), 32% on Pt, 20% on O and 10% on Y (10% on Y1). Under 40 cm⁻¹ the fit can be off by tens of cm⁻¹, and can hide a weak instability. A mode can be low because its atoms are heavy, so these shares needn't show which atom is held most loosely.", "At 600 K its phonons are strongly damped. Heat then also shifts their frequencies, which is left out, and can change the value by a third or more.", "A separate calculation of its harmonic spectrum, by frozen waves, found no imaginary mode at its own wavevectors.", "The remaining notes are on the crystal's structure and ground state.", "The crystal's relaxation began in space group P-3m1 with 30 atoms in the primitive cell, and didn't keep that symmetry.", "The ground state's band edges weren't searched for again with spin–orbit coupling, so its gap with that may be too wide.", "Without a U, the gap in r²SCAN of a compound with moments on an open d shell can be several times too narrow."]}, "run_times": {"this_property": ["Drawing of randomly displaced supercells: 5 s on 4 vCPUs (AMD EPYC).", "r²SCAN single point, 40 runs (spin-polarised): from 38 s (240 atoms, 1 k-point) to 5.8 min (300 atoms, 2×2×2 k-mesh) on 16 vCPUs, summing to 78 min.", "PBEsol+U single point, 3 runs (60 atoms, spin-polarised): from 29 s (48 k-points) to 61 s (64 k-points) on 16 vCPUs, summing to 2.0 min.", "PBEsol+U relaxation (60 atoms, 24 k-points, spin-polarised, 7 steps): 63 s on 16 vCPUs (Intel Xeon).", "PBEsol+U single point with band energies, 3 runs (60 atoms, 48 k-points, spin-polarised): from 33 s (bands at 10 k-points) to 2.9 min (bands at 52 k-points) on 16 vCPUs, summing to 5.0 min.", "PBEsol+U DFPT permittivity and Born charges with their ground state (60 atoms, 48 k-points, further k-points of its own for the field's response, spin-polarised): 7.5 min on 16 vCPUs (AMD EPYC).", "phono3py and FourPhonon, phonon Boltzmann transport with three-phonon scattering and randomly sampled four-phonon processes, after a fit of force constants to given forces (30 atoms, 210 three-phonon q-points): 11 min on 16 vCPUs (AMD EPYC).", "Together these used 28 vCPU-hours."]}}